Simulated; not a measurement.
{"formula": "CaNi2TeO6", "space_group": "R3", "property": "electric field gradients and quadrupole couplings", "method": {"name": "r²SCAN+U (U = 2.4 eV on Ni)", "program": "our DFT code", "known_error": "In our tests on 74 crystals, none a known magnet or with a U, 83 quadrupole couplings lay typically 10% from the measured ones, but small ones can be far off, and in four salts with nearly degenerate d orbitals Fe's Mössbauer splittings were mostly 1.6 to 3 times too large."}, "notes": ["The gradients are for atoms at rest. Vzz is the tensor's principal value of largest size. A coupling is the size of eQVzz/h, for the isotope's tabulated quadrupole moment Q (Stone, IAEA, INDC(NDS)-0833, 2021). A site's number counts its element's sites in the structure's order.", "Spin–orbit coupling is left out, which can move the gradients at and beside Te. In our tests it moved some heavy elements' by next to nothing, and Bi's in Bi₂Se₃ by over half.", "The gradients are those of the magnetic state, whose order, uneven filling of the orbitals or slight distortion can give a site a gradient or an asymmetry that the structure's symmetry forbids. Where it makes a site's atoms differ, the largest is given. An NQR line leaves out the hyperfine field of that order, which would split it.", "The remaining notes are on the crystal's structure and ground state.", "In our tests on oxides of divalent Mn or Ni, the gap in r²SCAN with a U was mostly too narrow, by up to 1.8 eV.", "r²SCAN+U can choose the wrong magnetic order, or give one to a crystal that really has none."], "caution": "Some of these results are doubtful; see the notes after them.", "structure": {"cell": {"a": 5.256, "c": 14.368}, "sites": [["Ca", "3a", 0, 0, 0], ["Ni", "3a", 0, 0, 0.2049], ["Ni", "3a", 0, 0, 0.7139], ["Te", "3a", 0, 0, 0.5161], ["O", "9b", 0.0182, 0.3406, 0.1165], ["O", "9b", 0.0722, 0.7042, 0.2709]], "relaxed_in": "r²SCAN+U (U = 2.4 eV on Ni)", "starting_structure": "a calculated one from the Alexandria database"}, "values": {"sites": {"Ca": {"Vzz_1e21_V_per_m2": 1.76, "asymmetry": 0.0, "isotope": "43Ca", "quadrupole_coupling_size_MHz": 1.74, "highest_NQR_line_MHz": 0.373}, "Ni1": {"Vzz_1e21_V_per_m2": 0.66, "asymmetry": 0.0, "isotope": "61Ni", "quadrupole_coupling_size_MHz": 2.6, "highest_NQR_line_MHz": 1.3}, "Ni2": {"Vzz_1e21_V_per_m2": 0.47, "asymmetry": 0.0, "isotope": "61Ni", "quadrupole_coupling_size_MHz": 1.82, "highest_NQR_line_MHz": 0.912}, "Te": {"Vzz_1e21_V_per_m2": 0.59, "asymmetry": 0.0}, "O1": {"Vzz_1e21_V_per_m2": 11.6, "asymmetry": 0.62, "Vzz_axis": "towards a neighbouring Te", "isotope": "17O", "quadrupole_coupling_size_MHz": 7.17, "highest_NQR_line_MHz": 2.02}, "O2": {"Vzz_1e21_V_per_m2": -8.64, "asymmetry": 0.9, "Vzz_axis": "at 85° to its shortest bond (to Te)", "isotope": "17O", "quadrupole_coupling_size_MHz": 5.35, "highest_NQR_line_MHz": 1.44}}}, "ground_state": {"method": "r²SCAN+U", "program": "our DFT code", "energy_above_hull_meV_per_atom": 18, "magnetic_order": "ferrimagnetic"}, "notes_on_the_results": {"notes": ["By Löwdin's projections, O1's p orbital along the axis of Vzz holds 1.51 electrons, and the two across it 1.81 each on average; O2's p orbital along the axis of Vzz holds 1.84 electrons, and the two across it 1.64 each on average. These counts move charge from anions to cations, so they compare only between sites with like neighbours, and to about 0.03 electron. In our tests such counts followed large changes of a gradient, but not always those of about 10%.", "The gradient at Ni1 and Ni2 is less sure than the known error says. In our repeats of gradients over 0.3 × 10²¹ V/m² that passed our other checks, our DFT code's and VASP's sizes differed by over a quarter at 17 of 48 sites of Ni and 12 of 44 of Ir, against 4% of all others.", "Where the asymmetry is near 1, Vzz's sign and axis say little.", "The remaining notes are on the crystal's structure and ground state.", "Its opposed Ni moments are equal, as in an antiferromagnet, and it counts as ferrimagnetic only because no symmetry relates their sites."]}, "run_times": {"this_property": ["Our DFT code, r²SCAN+U single point with electric field gradients (10 atoms, 7×7×7 k-mesh, spin-polarised): 53 s on 4 vCPUs (AMD EPYC).", "Our DFT code, r²SCAN+U single point (10 atoms, 7×7×7 k-mesh, spin-polarised): 70 s on 4 vCPUs (AMD EPYC).", "Together these used 8.2 vCPU-minutes."]}}